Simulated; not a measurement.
{"formula": "TiRhIr6", "space_group": "Fm-3m", "property": "Mössbauer parameters", "of": {"nucleus": "193Ir"}, "method": {"name": "r²SCAN", "program": "dft", "known_error": "These runs use's own PAW data, which differ from the ground state's."}, "notes": ["Spin–orbit coupling is left out, which can move the gradients at and beside Ir. In our tests it moved some heavy elements' by next to nothing, and Bi's in Bi₂Se₃ by over half."], "values": {"sites": {"Ir": {"isomer_shift_mm_per_s": 0.44, "quadrupole_splitting_mm_per_s": 1.24, "Vzz_1e21_V_per_m2": 8.02, "asymmetry": 0.15, "Vzz_axis": "along ⟨110⟩ (towards a neighbouring Rh)"}}}, "structure": {"cell": {"a": 7.685}, "sites": [["Ti", "4a", 0, 0, 0], ["Rh", "4b", 0.5, 0.5, 0.5], ["Ir", "24d", 0, 0.25, 0.25]], "relaxed_in": "r²SCAN", "starting_structure": "a calculated one from the Open Quantum Materials Database"}, "ground_state": {"method": "r²SCAN", "program": "dft", "energy_above_hull_meV_per_atom": 9, "magnetic_order": "none"}, "notes_on_the_results": {"notes": ["The parameters are for atoms at rest. Velocities are for the γ ray of 73 keV. The splitting has the sign of eQVzz, for the ground level's tabulated quadrupole moment Q of +751 mb (Stone, IAEA, INDC(NDS)-0833, 2021).", "By Löwdin's projections in the DFT code, Ir's d orbitals hold 7.89 electrons, and dxy + dx²−y² − (dxz + dyz)/2 − dz² is +0.09, with z along the axis of Vzz. These counts move charge from anions to cations, so they compare only between sites with like neighbours, and to about 0.03 electron. A positive imbalance makes Vzz more positive, but uneven p orbitals, which aren't counted, often outweigh it.", "The isomer shift is against Ir metal, from the density at the nucleus by a straight line that is fitted to the measured shifts of 7 sites. So few sites make the known error itself unsure, and five of them are complex ions, which we calculated in salts of our own choice."]}, "run_times": {"this_property": ["r²SCAN single point with electric field gradients (8 atoms, 15×15×15 k-mesh): 32 s on 4 vCPUs (Intel Xeon).", "r²SCAN single point with electric field gradients on a coarser k-mesh as a check (8 atoms, 12×12×12 k-mesh): 16 s on 4 vCPUs (Intel Xeon).", "r²SCAN single point (8 atoms, 9×9×9 k-mesh): 11 s on 4 vCPUs (AMD EPYC).", "Together these used 3.9 vCPU-minutes."]}}